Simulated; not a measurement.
{"formula": "BaAgP", "space_group": "P6_3/mmc", "property": "band gap under pressure", "method": {"name": "r²SCAN+rVV10, from cells of slightly less and more volume with the shape and atoms relaxed, at 0 K", "program": "dft", "known_error": "In our tests of r²SCAN on nine mostly stiff crystals without moments, the gap's dE/d ln V was on average 1.0 eV from the measured one and its dE/dP 7 meV per GPa, though a soft crystal's error per GPa can be many times that."}, "caution": "Some of these results are doubtful; see the notes after them.", "structure": {"cell": {"a": 4.482, "c": 8.865}, "sites": [["Ba", "2a", 0, 0, 0], ["Ag", "2c", "1/3", "2/3", 0.25], ["P", "2d", "1/3", "2/3", 0.75]], "relaxed_in": "r²SCAN+rVV10", "starting_structure": "a measured one from the Crystallography Open Database"}, "values": {"gap_slope_with_pressure_meV_per_GPa": -4.0, "gap_slope_with_log_volume_eV": 0.23, "least_direct_gap_slope_with_log_volume_eV": -3.38, "hydrostatic_bulk_modulus_GPa": 57.5}, "ground_state": {"method": "r²SCAN+rVV10", "program": "dft", "energy_above_hull_meV_per_atom": 0, "band_gap_eV": 0.39, "magnetic_order": "none"}, "notes_on_the_results": {"notes": ["With 1% less and more volume (steps of 0.01 in ln V), and the shape and atoms relaxed, the pressure changes by +0.59 and −0.56 GPa, which is a bulk modulus of 57.5 GPa. Each 1% of volume changes a by 0.26% and c by 0.48%.", "The r²SCAN+rVV10 gap changes by −2 meV when squeezed and by +2 meV when stretched, so dE/d ln V is 0.23 eV and dE/dP is −4.0 meV per GPa.", "The least direct gap changes by +32 meV when squeezed and by −36 meV when stretched, so its dE/d ln V is −3.38 eV and its dE/dP is 58.8 meV per GPa.", "A slope of under 1 eV in the volume is within the method's error, so even its sign is unsure.", "The remaining notes are on the crystal's structure and ground state.", "In r²SCAN+rVV10, a gap as narrow as this crystal's is often half the real one, or less."]}, "run_times": {"this_property": ["r²SCAN+rVV10 relaxation in a fixed cell, 5 runs (6 atoms, 405 k-points, 1 step): 5 to 8 s each on 16 vCPUs (AMD EPYC), summing to 32 s.", "r²SCAN+rVV10 single point with band energies, 3 runs (6 atoms, 196 k-points, bands at 40 k-points): 8 to 9 s each on 4 vCPUs (AMD EPYC), summing to 26 s.", "Together these used 10 vCPU-minutes."]}}